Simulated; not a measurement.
{"formula": "V5Cr6Mn", "space_group": "Cmmm", "property": "electric field gradients and quadrupole couplings", "method": {"name": "r²SCAN", "program": "dft", "known_error": "In our tests on 74 crystals, none a known magnet or with a U, 83 quadrupole couplings lay typically 10% from the measured ones, but small ones can be far off, and in four salts with nearly degenerate d orbitals Fe's Mössbauer splittings were mostly 1.6 to 3 times too large."}, "notes": ["The gradients are for atoms at rest. Vzz is the tensor's principal value of largest size. A coupling is the size of eQVzz/h, for the isotope's tabulated quadrupole moment Q (Stone, IAEA, INDC(NDS)-0833, 2021). A site's number counts its element's sites in the structure's order.", "The gradients are those of the magnetic state, whose order, uneven filling of the orbitals or slight distortion can give a site a gradient or an asymmetry that the structure's symmetry forbids. Where it makes a site's atoms differ, the largest is given. An NQR line leaves out the hyperfine field of that order, which would split it.", "The remaining notes are on the crystal's structure and ground state.", "r²SCAN puts the magnetic metals Cr, Fe and Co too low in energy beside many of their compounds, so one that has been made can seem unstable, most of all where that element is among its competing phases.", "r²SCAN can give a metal moments that are too large, or that the real one lacks, and can choose the wrong order."], "caution": "Some of these results are doubtful; see the notes after them.", "structure": {"cell": {"a": 4.175, "b": 12.523, "c": 5.898}, "sites": [["V", "2a", 0, 0, 0], ["V", "4i", 0, 0.333, 0], ["V", "4j", 0, 0.3332, 0.5], ["Cr", "4l", 0, 0.5, 0.2493], ["Cr", "8n", 0, 0.1668, 0.2505], ["Mn", "2d", 0, 0, 0.5]], "relaxed_in": "r²SCAN", "starting_structure": "a calculated one from the Alexandria database"}, "values": {"sites": {"V1": {"Vzz_1e21_V_per_m2": 1.93, "asymmetry": 0.18, "Vzz_axis": "along c", "isotope": "51V", "quadrupole_coupling_size_MHz": 2.42, "highest_NQR_line_MHz": 0.518}, "V2": {"Vzz_1e21_V_per_m2": 0.17, "asymmetry": 0.18, "Vzz_axis": "along c", "isotope": "51V", "quadrupole_coupling_size_MHz": 0.215, "highest_NQR_line_MHz": 0.046}, "V3": {"Vzz_1e21_V_per_m2": -1.1, "asymmetry": 0.32, "Vzz_axis": "along c", "isotope": "51V", "quadrupole_coupling_size_MHz": 1.38, "highest_NQR_line_MHz": 0.293}, "Cr1": {"Vzz_1e21_V_per_m2": null}, "Cr2": {"Vzz_1e21_V_per_m2": null}, "Mn": {"Vzz_1e21_V_per_m2": -0.25, "asymmetry": 0.2, "isotope": "55Mn", "quadrupole_coupling_size_MHz": 2.0, "highest_NQR_line_MHz": 0.594}}}, "ground_state": {"method": "r²SCAN", "program": "dft", "energy_above_hull_meV_per_atom": 37, "magnetic_order": "ferrimagnetic"}, "notes_on_the_results": {"notes": ["In 10²¹ V/m², Vzz comes out as +0.2 (asymmetry 0.51) at Cr1 and −0.11 (asymmetry 0.76) at Cr2. That isn't given as a value, since it changes much with the k-points.", "By Löwdin's projections, V1's d orbitals hold 3.96 electrons, and dxy + dx²−y² − (dxz + dyz)/2 − dz² is +0.01, with z along the axis of Vzz; V2's d orbitals hold 3.93 electrons, and dxy + dx²−y² − (dxz + dyz)/2 − dz² is +0.01, with z along the axis of Vzz; V3's d orbitals hold 3.96 electrons, and dxy + dx²−y² − (dxz + dyz)/2 − dz² is 0.00, with z along the axis of Vzz. These counts move charge from anions to cations, so they compare only between sites with like neighbours, and to about 0.03 electron. A positive imbalance makes Vzz more positive, but uneven p orbitals, which aren't counted, often outweigh it.", "At Mn, a coarser mesh of k-points may change the gradient by up to a quarter, or by 0.04 × 10²¹ V/m² where it is small."]}, "run_times": {"this_property": ["r²SCAN single point with electric field gradients, 2 runs (12 atoms, spin-polarised): 41 s (560 k-points) and 79 s (1,200 k-points) on 16 vCPUs (AMD EPYC).", "r²SCAN single point (12 atoms, 560 k-points, spin-polarised): 36 s on 16 vCPUs (AMD EPYC).", "Together these used 42 vCPU-minutes."]}}